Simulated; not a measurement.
{"formula": "AgCuF4", "space_group": "I4/mcm", "property": "optical response and colour of a metal", "method": {"name": "r²SCAN+U (U = 3 eV on Cu)", "program": "dft", "known_error": "In our tests on 21 metals, its reflectance near 633 nm missed the measured one by 4 percentage points in the median, but by 19 to 28 in copper, TiN and AuAl₂, and in an earlier test by 38 in VN."}, "notes": ["The spectrum is that of independent particles, without local fields or spin–orbit coupling. The free electrons' damping isn't calculated, but taken as 0.1 eV. The transitions between bands are smeared by 0.1 eV, and their lifetimes, which would smooth peaks and dips, are left out.", "A reflectance is a flat surface's at normal incidence, and the colour is that of its mirror reflection in daylight. They and ε are means over polarisations. The film is free-standing and has that mean ε, and the sunlight is AM1.5G. The sphere is far smaller than the wavelength, and a value for a range is a mean over photon energy. The dip is the lowest clear local minimum from 390 to 750 nm, and its place is only rough.", "These are the figures of the magnetic order that is given, and can change much with that order. The plasma energy and colour can be far off if the moments are false.", "The lowest plasmon is taken as the first energy at which ε₁ rises through zero with an ε₂ under 2, or under 5 if that zero is sharp. The strongest peak of energy loss can lie far higher.", "The remaining notes are on the crystal's structure and ground state.", "r²SCAN+U can choose the wrong magnetic order, or give one to a crystal that really has none."], "caution": "The crystal's structure or ground state is in some doubt; see the notes after the results.", "structure": {"cell": {"a": 5.32, "c": 10.309}, "sites": [["Ag", "4a", 0, 0, 0.25], ["Cu", "4d", 0, 0.5, 0], ["F", "16l", 0.1808, 0.6808, 0.1253]], "relaxed_in": "r²SCAN+U (U = 3 eV on Cu)", "starting_structure": "a calculated one from the Open Quantum Materials Database"}, "values": {"unscreened_plasma_energy_of_free_electrons_eV": 1.33, "least_unscreened_plasma_energy_over_polarisations_eV": 1.24, "polarisation_of_plasmon_and_onset": "along c", "lowest_plasmon_eV": 1.24, "interband_onset_eV": null, "width_of_clear_window_above_plasmon_eV": 0.0, "reflectance_percent": {"450 nm": 10, "550 nm": 9, "633 nm": 3, "650 nm": 2}, "permittivity_at_633_nm": {"ε1": 1.8, "ε2": 0.32}, "dip_in_reflectance": {"wavelength_nm": 660, "reflectance_percent": 2}, "interband_ε2": {"0.5 eV": 13, "0.75 eV": 5.0, "1 eV": 1.4, "1.25 eV": 3.7, "1.5 eV": 1.2, "2 eV": 0.29, "3 eV": 0.76, "5 eV": 0.37}, "colour_CIELAB": {"L*": 34, "a*": -16, "b*": -6, "C*": 17}, "sunlight_absorbed_by_an_opaque_piece_percent": 79, "daylight_through_a_10_nm_film_percent": 88, "width_of_hyperbolic_range_eV": 0.0, "absorption_of_a_small_sphere_in_water_um2_per_um3": {"400 to 700 nm": 8.8, "700 to 1350 nm": 18}, "mean_interband_ε2_from_800_to_2500_nm": 4.0}, "ground_state": {"method": "r²SCAN+U", "program": "dft", "energy_above_hull_meV_per_atom": 93, "magnetic_order": "ferrimagnetic", "kind_of_order_is_decided_in_this_method": false}, "notes_on_the_results": {"notes": ["The free electrons' plasma energy is 1.33 eV (1.2 across c and 1.5 along c). The plasmon is given for light polarised along c, where the crystal conducts best. With the transitions between bands, the lowest plasmon lies at 1.24 eV, where that polarisation's ε₁ rises through zero and ε₂, with the free electrons' part, is 1.5. By axis, the lowest plasmons are: 1.03 eV across c and 1.24 eV along c.", "Up to 8 eV, the mean ε₂ of the transitions between bands has local peaks of 3.7 at 1.2 eV, 2.5 at 2.6 eV, 2.4 at 3.4 eV and 1.3 at 6.4 eV. For light polarised along c, the ε₂ of the transitions between bands is already over 1 at 0.3 eV, the lowest energy that is looked at, so no onset is given. But it falls under 1 higher up. Counting only energies below 5 eV, it stays there longest from 4.10 eV, and that stretch ends at 6.22 eV. It is over 1 at the plasmon, so no clear window, in which it would stay under 1, opens there.", "At 633 nm, depending on the polarisation, it reflects 1% across c and 6% along c, a contrast of 5 points.", "Between 0.5 and 5 eV, a small sphere of it in water absorbs with its most prominent peak at 0.92 eV, where its cross-section for each volume is 45 μm² per μm³ and ε is −3.2 + 2.1i for the polarisation that absorbs most. The sphere's plasmon needs ε₁ near −3.5 and a small ε₂.", "From 1.04 eV to 1.61 eV, ε₁ is negative for one polarisation and positive for another. But to count as hyperbolic it has to be larger in size than ε₂ in both, and no such range is 0.05 eV wide. Within that stretch it comes nearest at 1.49 eV, where ε is −1.0 + 1.5i across c and 0.60 + 0.93i along c.", "The remaining notes are on the crystal's structure and ground state.", "The magnetic order is undecided, since the lowest states are too close to rank with confidence.", "The crystal comes out as a metal with its U, which suits insulators: a U favours moments, and an order of charges or orbitals that would open a gap can be missed."]}, "run_times": {"this_property": ["r²SCAN+U single point with independent-particle optics (12 atoms, 600 k-points, 116 bands, k·p interpolation between the k-points, spin-polarised): 31 s on 16 vCPUs (AMD EPYC)."]}}